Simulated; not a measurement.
{"formula": "MoFe3", "space_group": "P4/mmm", "property": "magnetocrystalline anisotropy and orbital moments", "method": {"name": "r²SCAN with spin–orbit coupling, in the projected form, by second variation, summed by tetrahedra", "program": "dft", "known_error": "On 20 ferromagnetic metals in our tests, given their measured structures and orders, it had the measured easy direction for 16 and the anisotropy constant within a factor of two for 10, but another order can reverse its sign. r²SCAN has no unique form for spins that can tilt. On 60 random magnets with small cells, in the DFT code but with smearing, older PAW data and coarser k-meshes, the spin–orbit part in its multicollinear form, which we trust less, differed from the projected form's by a median of 21%, and had the other sign for 6. In the projected form, second variation came within 10% of self-consistent runs for 56 of the 58 of those that had both."}, "notes": ["The anisotropy is for 0 K, and includes the dipolar energy. We haven't tested the orbital moments against measurements.", "An element's sites are numbered as they come in the structure.", "The remaining notes are on the crystal's structure and ground state.", "r²SCAN puts the magnetic metals Cr, Fe and Co too low in energy beside many of their compounds, so one that has been made can seem unstable, most of all where that element is among its competing phases.", "r²SCAN can give a metal moments that are too large, or that the real one lacks, and can choose the wrong order."], "values": {"anisotropy_constant_MJ_per_m3": -0.73, "anisotropy_energy_meV_per_magnetic_atom": -0.077, "easy_plane_at_right_angles_to": "c", "direction_is_clear_of_the_k_point_error": true, "field_that_turns_it_out_of_the_plane_T": 1.1, "spin_magnetisation_T": 1.6, "orbital_moments_μB": {"spins along c": {"Mo": 0.003, "Fe1": 0.051, "Fe2": 0.054}, "spins along a": {"Mo": 0.009, "Fe1": 0.055, "Fe2": 0.057}}}, "structure": {"cell": {"a": 2.902, "c": 5.988}, "sites": [["Mo", "1a", 0, 0, 0], ["Fe", "1b", 0, 0, 0.5], ["Fe", "2h", 0.5, 0.5, 0.2661]], "relaxed_in": "r²SCAN", "starting_structure": "a calculated one from the Alexandria database"}, "ground_state": {"method": "r²SCAN", "program": "dft", "energy_above_hull_meV_per_atom": 99, "magnetic_order": "ferromagnetic"}, "notes_on_the_results": {"notes": ["Spin–orbit coupling is added to the collinear state by second variation. In r²SCAN the spin moments within atomic spheres are Mo −0.40, Fe1 2.77, Fe2 2.52 μB. The magnetic atoms are taken to be those of Fe1 and Fe2.", "The spins lie in the plane at right angles to c. Along c they cost 0.077 meV per magnetic atom more, so K = −0.73 MJ/m³, to within about 0.05 from the k-points and how they are summed.", "In meV per magnetic atom, the energy along a less that along c is made of −0.0390 from spin–orbit coupling in second variation with smearing, −0.0028 from removing the smearing and −0.0348 from the dipolar fields between the atoms (without a sample's shape). Half the change in each element's spin–orbit energy is Mo −0.0354, Fe −0.0041. That splits what two elements cause together equally between them, and would add up to the first part if second order were exact.", "Orbital moments are means over a site's atoms, projected on orthogonalised (Löwdin) atomic orbitals, in second variation, and positive where parallel to the atom's spin.", "As a magnet it has no easy axis, and so no magnetic hardness.", "The dipolar part is summed over the spin density of the run without spin–orbit coupling. It leaves out each atom's field on itself, taking an atom to be all the points that lie nearest to it. With touching spheres as the atoms, it would be −0.034 meV per magnetic atom, in place of −0.035.", "In its projected form, r²SCAN sees the spin density only along the direction that is being tested, so a tilt of the spins away from that direction has no exchange field.", "The finest k-mesh has 9,464 points. The directions' energies are summed on it by tetrahedra, which have no smearing but converge more slowly with the k-mesh. The density, the spin and orbital moments and the elements' shares have a Gaussian smearing of 0.1 eV. The PAW data and the cutoff, of 561 eV, are the defaults of the DFT code."]}, "run_times": {"this_property": ["r²SCAN single point (4 atoms, 1,183 k-points, spin-polarised): 27 s on 4 vCPUs (Intel Xeon).", "NumPy and SciPy, dipolar sum over the spin density: 3 s on 4 vCPUs (Intel Xeon).", "r²SCAN single point with force-theorem magnetic anisotropy, continued from the converged state (4 atoms, 1,183 k-points, 9,464-point k-mesh for the non-self-consistent bands, spin-polarised): 4.4 min on 4 vCPUs (Intel Xeon).", "Together these used 20 vCPU-minutes."]}}